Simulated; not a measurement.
{"fragment": "H", "formula": "H", "covered_by": "Br*, 8 in the cell, or 6.5 a nm²", "face": "tetragonal MoSi₂(112)", "about": "Part of a network of reactions for the thermal atomic layer deposition of MoSi2 on itself. The slab was cut from the crystal at rev-vdW-DF2's lattice (a = 3.215, c = 7.867 Å), and is 8.3 Å thick, with its lowest 57% of atoms held and Si outermost. In rev-vdW-DF2 it had the lowest surface energy of 19 endings of 9 low-index faces that aren't polar, each in its smallest cell, at chemical potentials midway between those of the film's equilibria with its two neighbouring solids. In rev-vdW-DF2's tests of this slab with Cl, CO and an adatom, a finer k-mesh than the energies' moved an energy of adsorption by up to 0.02 eV (1.8%), a wider cell (where the site was the same) by 0.03 eV (2.3%), and more held layers by 0.09 eV (7.4%), where the percentages are of those energies' mean size. Its outer atoms shift off their symmetric places, in patterns that lie within 0.02 eV a cell of one another. The film is taken to be this form of the crystal, though it may grow in another, or be amorphous.", "method": "Plane-wave PAW DFT in our DFT code. rev-vdW-DF2 made the structures and vibrations, from starts that learned potentials proposed, and r²SCAN+rVV10, optB88-vdW and RPBE are single points on those structures. optB88-vdW is close kin to rev-vdW-DF2, so their agreement shows little. RPBE has no dispersion, so it binds large fragments too weakly, to the slab and to each other. A star marks what is adsorbed. Energies are electronic, with no zero-point energy unless they say so. PET-MAD ran with D3 dispersion. The slab is Mo24Si60, with its lowest 48 atoms held, in a cell of 1.24 nm² by 25 Å, with a dipole correction. Its k-mesh is 2×2 shifted for structures and 3×3 for energies, which are extrapolated from a Gaussian smearing of 0.2 eV. Each energy had a search for lower electronic states. rev-vdW-DF2's also tested for a magnet, and the other methods have spin only where it found one. In a bond or a structure the slab's atoms are marked (s) and the layer's (l), and z is from the slab's highest atom under the layer alone. Atoms count as bonded within 1.22 times the sum of their covalent radii plus 0.1 Å, and hollows of different stacking aren't told apart. Wavenumbers are with the slab held still, so by the reduced mass the stretch of a bond to one of its atoms is too low, by up to about half where that atom is much the lighter. The layer is held still too, so the stretch of a heavy atom's bond to one of its light atoms can be several times too low. The layer's copies are spectators, and whatever the equation names is added to them. Every structure has that same count, which stay whole on the slab but are arranged anew, and its energy is taken against the layer alone, as its own search arranged it, which needn't be the lowest way. What is added can squeeze the spectators into the rest of a small cell, which can cost more than on a wide face at this coverage. Only a metal atom that is added, bare or in a complex, may bond to spectators, and not if one of its ligands is their like. Any other bond to one counts as another species, and so as another step. Whether such a layer would form, or last at a process's temperature, isn't tested here.", "the_layer_alone_in_rev-vdW-DF2": {"copies_by_their_bonds": {"Br to 1 Si": 6, "Br to 1 Mo and 1 Si": 2}, "it_rebuilds_the_face": "It moves atoms of the slab by up to about 0.9 Å."}, "known_errors": ["Against 9 binding energies of H, O and small molecules on Ru, Rh and Ir, derived from measurements, the mean absolute error was 0.33 eV (29% of the mean size) in rev-vdW-DF2, 0.49 (43%) in r²SCAN+rVV10, 0.33 (29%) in optB88-vdW and 0.29 (25%) in RPBE. In rev-vdW-DF2, all of them were too strong. RPBE's error is mostly that of NH₃ and two alkanes, which it binds too weakly or not at all. In rev-vdW-DF2, 7 differences between them of over 0.2 eV (0.61 on average) were 25% off, and 100% had the right sign. So rev-vdW-DF2 missed our pass mark (0.2 eV and 25%, with differences under 50% off and 85% right in sign). Trends between faces are barely tested. No measured case had a halogen, a precursor or a large ligand, or was on Mo or a compound.", "That check is of clean faces. Among spectators only two values were checked, water's binding among O on Ru and CO's barrier to burning among O on Rh (with 0.44 of a layer, against the measured 0.5), and the mean absolute error was 0.18 eV (20% of the mean size) in rev-vdW-DF2, 0.33 (37%) in r²SCAN+rVV10, 0.18 (21%) in optB88-vdW and 0.27 (30%) in RPBE. These are too few for a pass.", "A lower arrangement may exist. A fragment that is no step's reactant has seldom had such a start.", "Of 161 random states and tops on covered faces, a search twice as long from another seed found one lower by over 0.1 eV for 29 (18%), by 1.12 eV at most, and only a higher one for 25. It found one for 1 of the 2 that had none.", "In 14 random cases with no spin in the narrower cells, VASP's r²SCAN+rVV10 gave the saddles' heights over their two ends within 0.008 eV of this program's on average (1.0% of their mean size), and 0.04 eV at worst."], "search": "The learned potential PET-MAD relaxed 124 starts, and then 64 changes to the lowest. Some were set aside, as it bonded to a spectator (10 starts); one of the slab's atoms left its site (6 starts); a spectator rose out of contact with the slab (2 starts). Another learned potential relaxed the lowest again. DFT relaxed 5 of the proposed structures.", "reaction": "0.5 H2(g) → H*", "its_energy_eV": {"covered": {"rev-vdW-DF2": -0.18, "r²SCAN+rVV10": -0.24, "optB88-vdW": -0.13, "RPBE": -0.03, "range": "0.21 eV, 145% of their mean size (0.11 eV without RPBE)", "signs": "too near zero to tell"}, "clean": {"rev-vdW-DF2": -0.52, "r²SCAN+rVV10": -0.62, "optB88-vdW": -0.54, "RPBE": -0.47}}, "rise_from_the_clean_face_eV": {"rev-vdW-DF2": 0.35, "r²SCAN+rVV10": 0.39, "optB88-vdW": 0.4, "RPBE": 0.44, "range": "0.09 eV, 23% of their mean size (0.05 eV without RPBE)", "signs": "agree"}, "in_rev-vdW-DF2": {"bonded": "H to 1 Mo", "bonded_on_the_clean_face": "H to 1 Si", "bonds_to_the_slab_Å": {"H1–Mo(s)": [1.75]}, "bader_charge_e": -0.27, "work_function_eV": {"the_layer_alone": 5.46, "with_it": 5.45}, "wavenumbers_cm-1": "397 503 1728", "to_the_nearest_spectators_Å": ["H1–Br(l) 2.89", "H1–Br(l) 3.48", "H1–Br(l) 3.48"], "structure_Å": "H1 0.00 0.00 0.35; Mo(s) -0.12 0.61 -1.28; Br(l) -1.86 -1.19 2.22; Br(l) -1.54 2.48 2.25; Br(l) 2.13 2.02 2.21"}, "notes_on_the_results": {"doubts": ["H*, with the layer, moves an atom of the slab by about 0.88 Å, so it doesn't simply lie on the face as that was cut."]}, "run_times": ["a search for a fragment's layers with the learned potential PET-MAD (102 atoms): 2,178 s on 16 vCPUs (AMD EPYC).", "anneals by molecular dynamics, and relaxations with a learned potential, and not DFT (92 atoms): 84 s on one shared H100.", "relaxations with a learned potential, and not DFT, 2 runs (92 to 93 atoms): 2 s each on one shared H100.", "rev-vdW-DF2 relaxation of a slab in our DFT code, 10 runs (92 to 93 atoms): 58 to 120 s each on 16 vCPUs (AMD EPYC, Intel Xeon).", "rev-vdW-DF2 single point on a slab in our DFT code, with a search for lower electronic states, 4 runs (92 to 93 atoms): 25 to 238 s each on 16 vCPUs (AMD EPYC).", "a search for a fragment's poses with the learned potential PET-MAD (85 atoms): 53 s on 16 vCPUs (AMD EPYC).", "a search for a fragment's poses among spectators with the learned potential PET-MAD (93 atoms): 543 s on 16 vCPUs (AMD EPYC).", "r²SCAN+rVV10 single point on a slab in our DFT code, with a search for lower electronic states, 2 runs (92 to 93 atoms): 116 to 128 s each on 16 vCPUs (AMD EPYC).", "optB88-vdW single point on a slab in our DFT code, with a search for lower electronic states, 2 runs (92 to 93 atoms): 49 to 127 s each on 16 vCPUs (AMD EPYC, Intel Xeon).", "RPBE single point on a slab in our DFT code, with a search for lower electronic states, 2 runs (92 to 93 atoms): 26 to 37 s each on 16 vCPUs (AMD EPYC).", "rev-vdW-DF2 force constants of an adsorbate by finite differences in our DFT code (93 atoms): 86 s on 16 vCPUs (AMD EPYC)."]}